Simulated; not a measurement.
{"fragment": "P", "formula": "P", "face": "RhAl(110)", "about": "Part of a network of reactions for the thermal atomic layer deposition of RhAl on itself. The slab was cut from the crystal at rev-vdW-DF2's lattice (a = 2.990 Å), and is 6.4 Å thick, with its lowest 50% of atoms held and Al and Rh outermost. In rev-vdW-DF2 it had the lowest surface energy of 8 endings of 5 low-index faces that aren't polar, each in its smallest cell, at chemical potentials midway between those of the film's equilibria with its two neighbouring solids. In rev-vdW-DF2's tests of this slab with Cl, CO and an adatom, a finer k-mesh than the energies' moved an energy of adsorption by up to 0.04 eV (2.3%), a wider cell (where the site was the same) by 0.009 eV (0.5%), and more held layers by 0.06 eV (3.7%), where the percentages are of those energies' mean size.", "method": "Plane-wave PAW DFT. rev-vdW-DF2 made the structures and vibrations, from starts that learned potentials proposed, and r²SCAN+rVV10, optB88-vdW and RPBE are single points on those structures. optB88-vdW is close kin to rev-vdW-DF2, so their agreement shows little, and RPBE has no dispersion, so it binds large fragments too weakly. A star marks what is adsorbed. Each fragment is alone in its cell on a clean face, where a film that grows is crowded and rough. Energies are electronic, with no zero-point energy unless they say so. The slab is Al32Rh32, with its lowest 32 atoms held, in a cell of 1.01 nm² by 20 Å, with a dipole correction. Its k-mesh is 2×2 shifted for structures and 3×3 for energies, which are extrapolated from a Gaussian smearing of 0.2 eV. Each energy had a search for lower electronic states. rev-vdW-DF2's also tested for a magnet, and the other methods have spin only where it found one. Free molecules and solids were relaxed in rev-vdW-DF2 too, in cells and meshes of their own, and each method has one cutoff for them and the slab. Atoms count as bonded within 1.22 times the sum of their covalent radii plus 0.1 Å, and hollows of different stacking aren't told apart. Wavenumbers are with the slab held still, so by the reduced mass the stretch of a bond to one of its atoms is too low, by up to about half where that atom is much the lighter.", "search": "The learned potential PET-MAD relaxed 32 starts, which were made by docking it at random sites. Another learned potential relaxed 48 more starts. DFT relaxed 2 of the proposed structures.", "known_errors": ["Against 9 binding energies of H, O and small molecules on Ru, Rh and Ir, derived from measurements, the mean absolute error was 0.33 eV (29% of the mean size) in rev-vdW-DF2, 0.49 (43%) in r²SCAN+rVV10, 0.33 (29%) in optB88-vdW and 0.29 (25%) in RPBE. In rev-vdW-DF2, all of them were too strong. RPBE's error is mostly that of NH₃ and two alkanes, which it binds too weakly or not at all. In rev-vdW-DF2, 7 differences between them of over 0.2 eV (0.61 on average) were 25% off, and 100% had the right sign. So rev-vdW-DF2 missed our pass mark (0.2 eV and 25%, with differences under 50% off and 85% right in sign). Trends between faces are barely tested. No measured case had a halogen, a precursor or a large ligand, or was on Mo or a compound.", "No measured case had B, Si, P, a bare cluster or a C–C scission, and the error in an energy of formation grows with each atom.", "A random 75 early fragments were searched again, about three times as hard and from another seed. In rev-vdW-DF2 that found a state over 0.1 eV lower (3% of a mean formation energy) in 6 of them, by at most 0.8 eV. The larger ones among them had had about 50 to 65 starts on PET-MAD, where later ones have 112."], "formation_energy_eV": {"reaction": "PH3(g) → P* + 1.5 H2(g)", "rev-vdW-DF2": -0.88, "r²SCAN+rVV10": -0.96, "optB88-vdW": -0.85, "RPBE": -0.51, "range": "0.45 eV, 56% of their mean size (0.11 eV without RPBE)", "signs": "agree"}, "in_rev-vdW-DF2": {"bonded": "P to 2 Al and 2 Rh", "bonds_to_the_slab_Å": {"P1–Al(s)": [2.32, 2.32], "P1–Rh(s)": [2.6, 2.6]}, "bader_charge_e": -1.04, "work_function_eV": {"clean": 5.05, "with_it": 5.14}, "d_band_centre_of_the_bonded_atoms_when_clean_eV": -1.61, "largest_move_of_a_slab_atom_Å": 0.25, "wavenumbers_cm-1": "110 280 292", "poses_and_their_eV_above_it_on_the_structures_mesh": [["P to 2 Al and 2 Rh", 0.0], ["P to 1 Al and 2 Rh", 0.1]], "structure_Å": "P1 0.00 0.00 1.49; Al(s) -1.00 -1.42 -0.05; Al(s) 1.00 1.41 -0.05; Rh(s) -1.66 1.17 -0.12; Rh(s) 1.66 -1.18 -0.12"}, "run_times": ["a search for a fragment's poses with the learned potential PET-MAD (65 atoms): 42 s on 16 vCPUs (AMD EPYC).", "relaxations with a learned potential, and not DFT (65 atoms): 4 s on one shared H100.", "rev-vdW-DF2 relaxation of a slab, 3 runs (64 to 65 atoms): 21 to 131 s each on 16 vCPUs (AMD EPYC, Intel Xeon).", "rev-vdW-DF2 single point on a slab, with a search for lower electronic states, 4 runs (64 to 65 atoms): 17 to 188 s each on 16 vCPUs (AMD EPYC).", "r²SCAN+rVV10 single point on a slab, with a search for lower electronic states, 2 runs (64 to 65 atoms): 75 to 86 s each on 16 vCPUs (AMD EPYC).", "optB88-vdW single point on a slab, with a search for lower electronic states, 2 runs (64 to 65 atoms): 27 to 31 s each on 16 vCPUs (AMD EPYC).", "RPBE single point on a slab, with a search for lower electronic states, 2 runs (64 to 65 atoms): 27 to 97 s each on 16 vCPUs (AMD EPYC, Intel Xeon).", "rev-vdW-DF2 force constants of an adsorbate by finite differences in the DFT code (65 atoms): 43 s on 16 vCPUs (AMD EPYC)."]}